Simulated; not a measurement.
{"subject": "Si with Al on 1.85% of the Si sites (9.2×10²⁰ cm⁻³)", "series": ["Dopants on 1.85% of the Si sites of Si (9.2×10²⁰ cm⁻³)", "Al in Si"], "host": {"name": "Si", "space_group": "Fd-3m", "conventional_vectors_ang": {"a": [5.444, 0.0, 0.0], "b": [0.0, 5.444, 0.0], "c": [0.0, 0.0, 5.444]}, "about": "Its lattice was relaxed beforehand in our DFT code, with r²SCAN.", "conduction_edge_at": "0.83 of the way from Γ to X", "valence_edge_at": "Γ"}, "cell": {"about": "One neutral dopant in a periodic cell with the undoped lattice, so the dopants form an ordered array, all of them substitutional, with no pairs, clusters or compensating defects. It doesn't show whether so much can be dissolved, or how much of it would be active in a real sample. In particular, one neutral dopant can't form a negative DX centre by taking another's electron.", "formula": "Si53Al", "nearest_dopants_apart_ang": 11.5, "vectors_ang": [[0.0, 8.167, 8.167], [8.167, 0.0, 8.167], [8.167, 8.167, 0.0]]}, "structure": {"method": "r²SCAN in VASP 6.6.1 (our patched build), on a k-mesh of 3×3×3, through Γ, with our own optimiser. PBEsol first relaxed 6 starts with no symmetry in a cell of 64 atoms: the dopant on its site, with its neighbours moved out or in, with a bond broken in either of two ways, and shaken. r²SCAN then relaxed the lowest few there, each with the symmetry that it nearly had, and the best once more with no symmetry and a bond stretched. The lowest, and up to three others that might be lower at this concentration, were then relaxed in this cell. A form with less symmetry is taken only if it's lower by about 0.03 eV. In r²SCAN, a dopant whose valence differs from the replaced atom's began with a moment, and unless one is given lost it, or was lower without it. A hybrid's own relaxation, which wasn't run, might trap a carrier that this leaves free.", "site": "Si site, beside 4 Si", "point_group": "-43m", "keeps_the_site's_symmetry": true, "dopant's_move_ang": 0.0, "bonds_ang": ["Si 2.413", "Si 2.413", "Si 2.413", "Si 2.413"], "the_replaced_atom's_bonds_ang": ["Si 2.357", "Si 2.357", "Si 2.357", "Si 2.357"], "atoms_near_the_dopant_ang": ["Al 0.000 0.000 0.000", "Si -1.393 1.393 1.393", "Si 1.393 -1.393 1.393", "Si -1.393 -1.393 -1.393", "Si 1.393 1.393 -1.393", "Si 2.726 2.726 -0.009", "Si -2.726 -2.726 -0.009", "Si 2.726 -0.009 2.726", "Si 0.009 -2.726 2.726", "Si -2.726 -0.009 -2.726", "Si 0.009 2.726 -2.726", "Si -0.009 2.726 2.726", "Si -2.726 0.009 2.726", "Si -2.726 2.726 0.009", "Si -0.009 -2.726 -2.726", "Si 2.726 0.009 -2.726", "Si 2.726 -2.726 0.009"]}, "lattice_strain": {"method": "r²SCAN in VASP 6.6.1 (our patched build): the doped cell's stress, less the undoped cell's and corrected for the plane waves' cutoff and the forces left on its atoms, over the host's stiffness. This is the strain that would free the cell, to first order, averaged over the dopant's orientations. It includes the free carriers' own effect. The bands below are at the undoped lattice, and the gap's further change is the undoped host's under this strain, in r²SCAN.", "known_error": "Against measured lattices, for 17 dopants in Si, Ge, diamond, GaAs, GaSb and two oxides, the median error in the strain over the dopants' density was 0.25 Å³, or 9%, with every sign right, which passed our check. In those oxides, Nb's in SrTiO₃ was 1% too large, and Sn's in In₂O₃ 37% too small. It has no layered host.", "mean_linear_strain_percent": 0.168, "linear_strain_over_the_dopants'_density_ang3": 1.83, "gap's_further_change_eV": 0.009}, "bands": {"method": "Each method is a self-consistent run in VASP 6.6.1 (our patched build) on the structure above, with a Gaussian smearing of 0.08 eV and no spin–orbit coupling. Our own script unfolds its orbitals by projecting them on the host's Bloch states. A doped cell's band edge is where most of the weight of the host's edge state has gone, so the dopant's own states may lie in the gap beyond it. Where the dopant splits degenerate states, an edge or valley is the mean of those that fold onto one k-point of the cell. Changes are from the same cell with no dopant, and an edge's own shift is against the mean potential at the cores of the host's atoms beyond the dopant's neighbours. A share on an atom is that of the weight within all the atoms' spheres. Carriers count as free where over half of their orbital (or 35%, if that gives a whole number of them) lies on the host's few states nearest the edge, or nearly all on its nearest dozen, and the edge itself holds some. Two filled orbitals that share one such state evenly count as one. The plane waves reach 330 eV, with the PAW files Al_GW and Si_GW. The undoped host's Fermi surface for that many carriers comes from fine k-meshes of its primitive cell, in the same method, at 0 K, and gives the rigid bands' values. The unfolded band's shift and slope at 4 pairs of k-points then give the values with the dopant, and those with the same carriers in a uniform background in its place. Those points lie away from the array's Bragg planes, on HSE06's surface for the nearest of 0.5, 1, 2 or 3 carriers in the cell. An ordered array also slows an orbital just by mixing in the host's states that it folds nearby, as a random alloy wouldn't. So the slope is divided by that which the same mixture of up to 14 of the nearest would have in the rigid bands. The Fermi level and the edges keep the array's repulsion between those states, except among nearly level ones, whose mean is taken. The optical mass is ne²/ε₀ωp², with ωp unscreened, so a measured plasma edge lies lower by about √ε∞. It has no enhancement by phonons. None of these functionals has the carriers' dynamical screening, which narrows a real doped crystal's gap, and only the hybrid has part of their exchange. The array folds host states near the valence edge onto each other, and the dopant's self-consistent potential mixes them. The scattering potential is the root-mean-square matrix element between those that first become nearly level, about 0.38 eV from the edge and 0.67 Å⁻¹ apart, times the cell's volume. Where a second band is nearly level at the same wavevector, the mean includes the element with it too, which may be zero by symmetry. In the Born approximation the rate of scattering between them goes as its square. It isn't a mobility, and says nothing of scattering between other states. It's left out where the dopant mixes them strongly with further levels.", "known_error": "The masses missed our check against measured plasma energies: for 10 pairs of host and dopant, HSE06's median error was 32%, and the meta-GGAs' 19 to 34%. In HSE06, Mo in In₂O₃ got no mass, and counts as a miss. P in Ge was within 1%, Sn in In₂O₃ about 10% too light, C in GaAs 45% too heavy, and Nb in SrTiO₃ 65% too light. Two labs' masses for Al in ZnO themselves differ by a factor of 1.8. The rise of the absorption edge, or of the Fermi level over the valence edge, missed our check: for 10 donors in oxides and GaN, HSE06's was always above the measured one, by a median of 0.24 eV, or 82%, and the meta-GGAs' by 0.23 to 0.29 eV. It had the right order in 39 of the 41 pairs of one lab's samples that differ by over 0.05 eV. The gap's narrowing by carriers missed our check: for Si in β-Ga₂O₃ and Zn in GaAs, HSE06 gave only about 12% of that inferred from measurements, and the meta-GGAs about 5%. In our tests on F in ZnO and Al in Si, a cutoff of 620 eV with finer grids moved the meta-GGAs' change of gap, Fermi level and mass by at most 1%. For Al in 54 atoms of Si, a finer k-mesh moved HSE06's by 3%, 1% and under 1%. The array's shape matters. For 147 dopants in two shapes of cell, scaled to one concentration, r²SCAN's change of gap differed by a median of 0.012 eV (28% of it), and for one in ten by over 0.04 eV, or more than its own size. Between two shapes of cell, for 120 donors and acceptors in r²SCAN, the dopant's effect on the Fermi level differed by a median of 0.006 eV (2% of its depth), and for one in ten by over 0.04 eV (9%). Its effect on the mass differed by under 4% of the mass for nine in ten.", "HSE06, a screened hybrid": {"k_mesh": "2×2×2, through Γ", "spin": "It was run without spin.", "outcome": "Each dopant gives 1 free hole to the host's valence band, or 9.2×10²⁰ cm⁻³.", "undoped_gap_eV": 1.149, "gap_change_eV": -0.145, "conduction_edge": {"shift_eV": 0.063, "weight_kept_percent": 99, "on_the_dopant_percent": 1.3}, "valence_edge": {"shift_eV": 0.208, "weight_kept_percent": 88, "on_the_dopant_percent": 5.0, "split_between": [{"shift_eV": -0.582, "weight_percent": 11}, {"shift_eV": 0.208, "weight_percent": 88}]}, "free_holes": {"with_the_dopant": {"fermi_level_below_the_valence_edge_eV": 0.286, "fermi_level_below_the_conduction_edge_eV": 1.291, "optical_mass_in_electron_masses": 0.379, "unscreened_plasma_energy_eV": 1.83}, "undoped_in_a_uniform_background": {"gap_change_eV": -0.014, "fermi_level_below_the_valence_edge_eV": 0.294, "optical_mass_in_electron_masses": 0.366, "unscreened_plasma_energy_eV": 1.86}, "undoped_with_rigid_bands": {"fermi_level_below_the_valence_edge_eV": 0.283, "optical_mass_in_electron_masses": 0.37, "unscreened_plasma_energy_eV": 1.85, "states_at_the_fermi_level_per_eV_cm3": 5.1e+21}}, "band_at_the_fermi_surface": {"slope_over_the_undoped_band's": 0.98, "at_each_pair_of_k_points": [0.98, 0.98, 0.98, 0.98], "with_only_the_seven_nearest_put_down_to_the_array": 0.97, "with_the_array's_own_slowing": 0.89, "weight_kept_percent": 84, "on_the_dopant_percent": 5.5, "mostly_in_its_shell": "p", "on_the_replaced_atom_when_undoped_percent": 1.9}, "scattering_potential_for_holes_eV_ang3": 48.0}, "r²SCAN, a meta-GGA": {"k_mesh": "6×6×6, through Γ", "spin": "It was run without spin.", "outcome": "Each dopant gives 1 free hole to the host's valence band, or 9.2×10²⁰ cm⁻³.", "undoped_gap_eV": 0.779, "gap_change_eV": -0.101, "conduction_edge": {"shift_eV": 0.065, "weight_kept_percent": 99, "on_the_dopant_percent": 1.3}, "valence_edge": {"shift_eV": 0.166, "weight_kept_percent": 89, "on_the_dopant_percent": 4.8, "split_between": [{"shift_eV": -0.583, "weight_percent": 10}, {"shift_eV": 0.166, "weight_percent": 89}]}, "free_holes": {"with_the_dopant": {"fermi_level_below_the_valence_edge_eV": 0.278, "fermi_level_below_the_conduction_edge_eV": 0.956, "optical_mass_in_electron_masses": 0.38, "unscreened_plasma_energy_eV": 1.83}, "undoped_in_a_uniform_background": {"gap_change_eV": 0.019, "fermi_level_below_the_valence_edge_eV": 0.286, "optical_mass_in_electron_masses": 0.367, "unscreened_plasma_energy_eV": 1.86}, "undoped_with_rigid_bands": {"fermi_level_below_the_valence_edge_eV": 0.286, "optical_mass_in_electron_masses": 0.366, "unscreened_plasma_energy_eV": 1.86, "states_at_the_fermi_level_per_eV_cm3": 5.1e+21}, "rigid_bands'_change_with_spin_orbit_coupling": {"fermi_level's_depth_eV": 0.015, "optical_mass_percent": 2}}, "band_at_the_fermi_surface": {"slope_over_the_undoped_band's": 0.96, "at_each_pair_of_k_points": [0.96, 0.96, 0.97, 0.97], "with_only_the_seven_nearest_put_down_to_the_array": 0.96, "with_the_array's_own_slowing": 0.88, "weight_kept_percent": 85, "on_the_dopant_percent": 5.4, "mostly_in_its_shell": "p", "on_the_replaced_atom_when_undoped_percent": 1.9}, "scattering_potential_for_holes_eV_ang3": 45.0}, "TASK, a meta-GGA made for band gaps": {"k_mesh": "6×6×6, through Γ", "spin": "It was run without spin.", "outcome": "Each dopant gives 1 free hole to the host's valence band, or 9.2×10²⁰ cm⁻³.", "undoped_gap_eV": 1.024, "gap_change_eV": -0.105, "conduction_edge": {"shift_eV": 0.071, "weight_kept_percent": 98, "on_the_dopant_percent": 1.2}, "valence_edge": {"shift_eV": 0.176, "weight_kept_percent": 90, "on_the_dopant_percent": 4.4, "split_between": [{"shift_eV": -0.678, "weight_percent": 9}, {"shift_eV": 0.176, "weight_percent": 90}]}, "free_holes": {"with_the_dopant": {"fermi_level_below_the_valence_edge_eV": 0.312, "fermi_level_below_the_conduction_edge_eV": 1.232, "optical_mass_in_electron_masses": 0.345, "unscreened_plasma_energy_eV": 1.91}, "undoped_in_a_uniform_background": {"gap_change_eV": 0.02, "fermi_level_below_the_valence_edge_eV": 0.323, "optical_mass_in_electron_masses": 0.334, "unscreened_plasma_energy_eV": 1.95}, "undoped_with_rigid_bands": {"fermi_level_below_the_valence_edge_eV": 0.323, "optical_mass_in_electron_masses": 0.333, "unscreened_plasma_energy_eV": 1.95, "states_at_the_fermi_level_per_eV_cm3": 4.5e+21}}, "band_at_the_fermi_surface": {"slope_over_the_undoped_band's": 0.96, "at_each_pair_of_k_points": [0.96, 0.96, 0.97, 0.97], "with_only_the_seven_nearest_put_down_to_the_array": 0.96, "with_the_array's_own_slowing": 0.89, "weight_kept_percent": 86, "on_the_dopant_percent": 5.0, "mostly_in_its_shell": "p", "on_the_replaced_atom_when_undoped_percent": 1.9}, "scattering_potential_for_holes_eV_ang3": 43.0}, "LAK, a meta-GGA made for gaps and bonding": {"k_mesh": "6×6×6, through Γ", "spin": "It was run without spin.", "outcome": "Each dopant gives 1 free hole to the host's valence band, or 9.2×10²⁰ cm⁻³.", "undoped_gap_eV": 1.136, "gap_change_eV": -0.112, "conduction_edge": {"shift_eV": 0.066, "weight_kept_percent": 99, "on_the_dopant_percent": 1.2}, "valence_edge": {"shift_eV": 0.178, "weight_kept_percent": 87, "on_the_dopant_percent": 5.3, "split_between": [{"shift_eV": -0.566, "weight_percent": 12}, {"shift_eV": 0.178, "weight_percent": 87}]}, "free_holes": {"with_the_dopant": {"fermi_level_below_the_valence_edge_eV": 0.272, "fermi_level_below_the_conduction_edge_eV": 1.297, "optical_mass_in_electron_masses": 0.4, "unscreened_plasma_energy_eV": 1.78}, "undoped_in_a_uniform_background": {"gap_change_eV": 0.019, "fermi_level_below_the_valence_edge_eV": 0.283, "optical_mass_in_electron_masses": 0.384, "unscreened_plasma_energy_eV": 1.82}, "undoped_with_rigid_bands": {"fermi_level_below_the_valence_edge_eV": 0.283, "optical_mass_in_electron_masses": 0.382, "unscreened_plasma_energy_eV": 1.82, "states_at_the_fermi_level_per_eV_cm3": 5.2e+21}}, "band_at_the_fermi_surface": {"slope_over_the_undoped_band's": 0.96, "at_each_pair_of_k_points": [0.95, 0.95, 0.96, 0.96], "with_only_the_seven_nearest_put_down_to_the_array": 0.95, "with_the_array's_own_slowing": 0.86, "weight_kept_percent": 83, "on_the_dopant_percent": 6.1, "mostly_in_its_shell": "p", "on_the_replaced_atom_when_undoped_percent": 1.9}}, "agreement": "The methods agree on the number of free carriers. At the undoped lattice the gap narrows in HSE06, r²SCAN, TASK and LAK. Against the rigid bands', the optical mass changes by no more than 8% in HSE06, r²SCAN, TASK and LAK."}, "run_times": ["PBEsol relaxation of a doped cell in VASP, 6 runs (64 atoms): 161 to 287 s each on 8 vCPUs (AMD EPYC, Intel Xeon).", "r²SCAN relaxation of a doped cell in VASP (64 atoms): 528 s on 16 vCPUs (AMD EPYC).", "r²SCAN relaxation of a doped cell in VASP (64 atoms): 911 s on 32 vCPUs (AMD EPYC).", "r²SCAN relaxation of a doped cell in VASP (54 atoms): 471 s on 8 vCPUs (AMD EPYC).", "r²SCAN bands of the doped cell in VASP (54 atoms): 571 s on 16 vCPUs (AMD EPYC).", "r²SCAN stress of the doped cell in VASP (54 atoms): 541 s on 16 vCPUs (AMD EPYC).", "r²SCAN stress of the undoped cell in VASP (54 atoms): 602 s on 16 vCPUs (Intel Xeon).", "r²SCAN bands of the undoped cell in VASP (54 atoms): 604 s on 16 vCPUs (AMD EPYC).", "r²SCAN bands of the undoped cell with carriers in a uniform background in VASP (54 atoms): 571 s on 16 vCPUs (AMD EPYC).", "TASK bands of the doped cell in VASP (54 atoms): 582 s on 16 vCPUs (AMD EPYC).", "TASK bands of the undoped cell in VASP (54 atoms): 639 s on 16 vCPUs (AMD EPYC).", "TASK bands of the undoped cell with carriers in a uniform background in VASP (54 atoms): 471 s on 16 vCPUs (AMD EPYC).", "LAK bands of the doped cell in VASP (54 atoms): 584 s on 16 vCPUs (AMD EPYC).", "LAK bands of the undoped cell in VASP (54 atoms): 848 s on 16 vCPUs (AMD EPYC).", "LAK bands of the undoped cell with carriers in a uniform background in VASP (54 atoms): 598 s on 16 vCPUs (Intel Xeon).", "HSE06 bands of the doped cell in VASP (54 atoms): 1,427 s on 32 vCPUs (AMD EPYC).", "HSE06 bands of the undoped cell in VASP (54 atoms): 1,006 s on 32 vCPUs (AMD EPYC).", "HSE06 bands of the undoped cell with carriers in a uniform background in VASP (54 atoms): 1,536 s on 32 vCPUs (AMD EPYC)."]}